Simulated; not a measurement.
{"formula": "Ca3V2Si3O12", "space_group": "P-1", "property": "a calculation that gave no result", "of": {"calculation": "the phonons' Boltzmann equation", "settings": {"functional": "r2SCAN+U", "temperature": 300, "grain": 100}}, "method": {"name": "the phonons' Boltzmann equation, for the crystal as relaxed in r²SCAN+U (U = 1 eV on V)", "program": "dft"}, "notes": ["The remaining notes are on the crystal's structure and ground state.", "In our tests on oxides, the gap in r²SCAN with a U missed measured ones by 0.5 eV on average, and was about as often too wide as too narrow.", "r²SCAN+U can choose the wrong magnetic order, or give one to a crystal that really has none.", "With a U, an order of the d orbitals can distort a crystal far more than it really does."], "caution": "Some of these results are doubtful; see the notes after them.", "structure": {"cell": {"a": 10.438, "b": 10.456, "c": 10.463, "alpha": 109.35, "beta": 109.55, "gamma": 109.42}, "sites": [["Ca", "2i", 0.1234, 0.2468, 0.3733], ["Ca", "2i", 0.1233, 0.3751, 0.7495], ["Ca", "2i", 0.2504, 0.874, 0.6253], ["Ca", "2i", 0.2517, 0.3761, 0.1258], ["Ca", "2i", 0.3763, 0.1261, 0.2513], ["Ca", "2i", 0.3756, 0.7499, 0.1254], ["V", "1a", 0, 0, 0], ["V", "1b", 0, 0, 0.5], ["V", "1c", 0, 0.5, 0], ["V", "1d", 0.5, 0, 0], ["V", "1e", 0.5, 0.5, 0], ["V", "1f", 0.5, 0, 0.5], ["V", "1g", 0, 0.5, 0.5], ["V", "1h", 0.5, 0.5, 0.5], ["Si", "2i", 0.1247, 0.7499, 0.8754], ["Si", "2i", 0.125, 0.8757, 0.2509], ["Si", "2i", 0.2504, 0.1249, 0.8754], ["Si", "2i", 0.2499, 0.6251, 0.3752], ["Si", "2i", 0.3749, 0.6248, 0.7495], ["Si", "2i", 0.3755, 0.2503, 0.625], ["O", "2i", 0.0085, 0.2028, 0.1152], ["O", "2i", 0.0091, 0.3028, 0.8914], ["O", "2i", 0.0864, 0.7022, 0.6951], ["O", "2i", 0.0877, 0.8851, 0.3941], ["O", "2i", 0.1063, 0.6166, 0.4102], ["O", "2i", 0.1085, 0.9906, 0.697], ["O", "2i", 0.1162, 0.6078, 0.914], ["O", "2i", 0.118, 0.0106, 0.2067], ["O", "2i", 0.1944, 0.4908, 0.6067], ["O", "2i", 0.195, 0.2033, 0.5877], ["O", "2i", 0.2034, 0.5874, 0.1947], ["O", "2i", 0.2035, 0.1161, 0.009], ["O", "2i", 0.2956, 0.4906, 0.3837], ["O", "2i", 0.2974, 0.305, 0.9126], ["O", "2i", 0.305, 0.8925, 0.0084], ["O", "2i", 0.3054, 0.9117, 0.2972], ["O", "2i", 0.383, 0.5864, 0.8921], ["O", "2i", 0.3839, 0.2973, 0.4914], ["O", "2i", 0.3933, 0.8031, 0.5093], ["O", "2i", 0.3945, 0.0886, 0.8856], ["O", "2i", 0.41, 0.8033, 0.7945], ["O", "2i", 0.412, 0.1066, 0.615], ["O", "2i", 0.4904, 0.3836, 0.2943], ["O", "2i", 0.4905, 0.6081, 0.1963]], "relaxed_in": "r²SCAN+U (U = 1 eV on V)", "starting_structure": "a calculated one from the Materials Project"}, "ground_state": {"method": "r²SCAN+U", "program": "dft", "energy_above_hull_meV_per_atom": 0, "magnetic_order": "ferromagnetic", "kind_of_order_is_decided_in_this_method": false}, "notes_on_the_results": {"notes": ["Those differ slightly, which adds to the error of any difference between the runs, and can by itself fail a check.", "It was stopped before it finished.", "The remaining notes are on the crystal's structure and ground state.", "The crystal's structure is within 0.1 Å of space group Ia-3d.", "The crystal's relaxation began in space group Ia-3d with 80 atoms in the primitive cell, and didn't keep that symmetry.", "The magnetic order is undecided, since the lowest states are too close to rank with confidence.", "The gap depends on the order: in r²SCAN+U and on the same k-points, another state, with opposed spins and no net moment, has a gap that is 0.13 eV wider."]}, "run_times": {"this_calculation": ["PBEsol+U single point, 2 runs (80 atoms, 18 k-points, spin-polarised): 42 to 44 s each on 16 vCPUs (AMD EPYC).", "Drawing of randomly displaced supercells: 56 s on 4 vCPUs (AMD EPYC).", "PBEsol+U search for the lowest filling of the orbitals (80 atoms, 8 k-points, spin-polarised, light settings): 18 min on 16 vCPUs (AMD EPYC).", "PBEsol+U relaxation, 2 runs (80 atoms, spin-polarised): 2.8 min (48 k-points, 2 steps) and 4.9 min (18 k-points, 16 steps) on 16 vCPUs (AMD EPYC).", "PBEsol+U single point with band energies, 2 runs (80 atoms, 48 k-points, spin-polarised): 80 s (bands at 7 k-points) and 2.2 min (bands at 36 k-points) on 16 vCPUs (AMD EPYC).", "r²SCAN+U single point, 21 runs (spin-polarised): from 9.0 min (320 atoms, 2 k-points) to 87 min (400 atoms, 2×2×2 k-mesh) on 32 vCPUs, summing to 8.1 h.", "r²SCAN+U single point, 104 runs (spin-polarised): from 3.1 min (240 atoms, 2 k-points) to 43 min (400 atoms, 2 k-points) on 16 vCPUs, summing to 31 h.", "PBEsol+U DFPT permittivity and Born charges with their ground state (80 atoms, 3×3×3 k-mesh, further k-points of its own for the field's response, spin-polarised): 30 min on 16 vCPUs (AMD EPYC).", "r²SCAN+U single point, with its SCF unconverged, 5 runs (spin-polarised): from 32 min (240 atoms, 2 k-points) to 67 min (400 atoms, 1 k-point) on 16 vCPUs (AMD EPYC), summing to 3.6 h.", "r²SCAN+U single point, with its SCF unconverged, 14 runs (spin-polarised): from 24 min (240 atoms, 4 k-points) to 79 min (400 atoms, 2 k-points) on 32 vCPUs (AMD EPYC), summing to 11 h.", "r²SCAN+U single point (320 atoms, 1 k-point, spin-polarised): 92 min on 32 vCPUs (AMD EPYC).", "r²SCAN+U single point, out of memory, 7 runs (400 atoms, 2 k-points, spin-polarised): 30 to 52 s each on 32 vCPUs (AMD EPYC), summing to 4.1 min.", "Together these used 1237 vCPU-hours."]}}